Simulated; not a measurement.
{"formula": "Fe2SnBr6Cl2", "space_group": "P-3", "property": "one free layer's structure and bands, and the energy to peel it off the crystal", "method": {"name": "r²SCAN+U+rVV10 (U = 2.5 eV on Fe), with HSE06 for the gap that is marked so", "program": "dft", "known_error": "Layers with moments or a Hubbard U are all but untested against measurement, and in our tests of r²SCAN+rVV10 on others its exfoliation energies lay within the wide scatter of measurements for three crystals and 35% under the one measurement for a fourth, the gaps of 11 monolayers were on average a fifth narrower than tunnelling spectra give on a substrate (which itself narrows them), and the ionisation energies of three dichalcogenides were within 0.15 eV of the usual values on a substrate, so that with the narrow gaps their affinities came out 0.4 to 0.6 eV too large, while wide-gap BN's ionisation energy was 1.5 eV too small. Those tests were all without HSE06."}, "notes": ["Here k is in the reciprocal vectors of the layer's cell.", "The layer's gap and levels depend on the Hubbard U, and on the program: in our tests on three such layers, two programs' gaps differed by 0.03 to 0.5 eV.", "The layer's other figures leave out spin–orbit coupling.", "The free layer keeps the order of spins that it has within the crystal, and no other was tried.", "The shortest contact between the crystal's layers is Br–Cl.", "The layer was relaxed with about 14 Å of vacuum between its images, keeping its symmetry, and wasn't tested for distortions or unstable vibrations. Its cell is converged to about 0.3% by its stress, with any steps made between relaxations in fixed cells.", "The space group and the ground state are the bulk crystal's, as are the sizes of the errors in the later notes, though their warnings about the method hold for the layer too.", "The remaining notes are on the crystal's structure and ground state.", "In our tests on five chlorides and bromides, the gap in r²SCAN with a U was up to 1.5 eV too narrow.", "r²SCAN+U+rVV10 can choose the wrong magnetic order, or give one to a crystal that really has none."], "caution": "Some of these results are doubtful; see the notes after them.", "values": {"exfoliation_energy_meV_per_Å2": 10.2, "exfoliation_energy_meV_per_atom": 37, "exfoliation_energy_from_a_better_stacking_meV_per_Å2": 10.6, "layer_band_gap_eV": 1.61, "layer_gap_is_direct": null, "layer_least_direct_gap_eV": 1.71, "layer_least_direct_gap_at": "a point near k = (0.07, 0.33)", "layer_band_gap_hse06_eV": 2.23, "layer_band_gap_with_spin_orbit_eV": 1.52, "layer_ionisation_energy_eV": 7.48, "layer_electron_affinity_eV": 5.87, "layer_magnetic_order": "antiferromagnetic", "layer_thickness_between_outermost_nuclei_Å": 9.35, "layer_strain_when_freed_percent": 0.2, "layer_spacing_in_the_crystal_Å": 9.44, "shortest_contact_between_layers_Å": 3.74}, "structure": {"free_layer": {"layer_group_in_its_standard_setting": "p-3", "cell": {"a": 6.815, "b": 6.815, "gamma": 120.0}, "columns": ["element", "x", "y", "height_Å", "moment_within_its_sphere_μB"], "atoms": [["Fe", 0.3333, 0.6667, -2.541, -3.78], ["Fe", 0.6667, 0.3333, 2.541, 3.78], ["Sn", 0.0, 0.0, 0.0, 0.0], ["Br", 0.3553, 0.0062, -1.718, -0.1], ["Br", 0.6509, 0.6447, -1.718, -0.1], ["Br", 0.9938, 0.3491, -1.718, -0.1], ["Br", 0.0062, 0.6509, 1.718, 0.1], ["Br", 0.3491, 0.3553, 1.718, 0.1], ["Br", 0.6447, 0.9938, 1.718, 0.1], ["Cl", 0.3333, 0.6667, -4.675, -0.2], ["Cl", 0.6667, 0.3333, 4.675, 0.2]], "relaxed_in": "r²SCAN+U+rVV10 (U = 2.5 eV on Fe)"}, "bulk_crystal": {"cell": {"a": 6.802, "c": 9.441}, "sites": [["Fe", "2d", "1/3", "2/3", 0.2691], ["Sn", "1a", 0, 0, 0], ["Br", "6g", -0.0061, 0.3485, 0.1821], ["Cl", "2d", "1/3", "2/3", 0.4959]], "relaxed_in": "r²SCAN+U+rVV10 (U = 2.5 eV on Fe)", "starting_structure": "a calculated one from the Alexandria database"}}, "ground_state": {"method": "r²SCAN+U+rVV10", "program": "dft", "energy_above_hull_meV_per_atom": 173, "magnetic_order": "antiferromagnetic"}, "notes_on_the_results": {"notes": ["By an estimate from runs of rigid layers, the crystal would gain 0.4 meV/Å² by sliding its layers to another stacking.", "The layer's gap comes out indirect, with its valence top at a point near k = (0.07, 0.2) and its conduction bottom at K, but by under 0.1 eV, too little for the method to settle.", "In HSE06, by the DFT code, at the same positions and without spin–orbit coupling, the layer's gap is 2.23 eV. The crystal's gap in HSE06 is 2.12 eV.", "In the DFT code's r²SCAN+U+rVV10, the layer's gap is 1.52 eV with spin–orbit coupling and 1.61 eV without. The run with the coupling was started with the spins along the layer's normal."]}, "run_times": {"this_property": ["r²SCAN+U+rVV10 single point, 6 runs (11 atoms, spin-polarised): from 33 s (16 k-points, cell with vacuum) to 77 s (48 k-points) on 4 vCPUs (Intel Xeon), summing to 4.9 min.", "r²SCAN+U+rVV10 single point (11 atoms, 48 k-points, spin-polarised): 26 s on 16 vCPUs (Intel Xeon).", "r²SCAN+U+rVV10 relaxation in a fixed cell, 3 runs (11 atoms, 16 k-points, spin-polarised, cell with vacuum): from 25 s (4 steps) to 50 s (5 steps) on 16 vCPUs (Intel Xeon), summing to 1.7 min.", "r²SCAN+U+rVV10 single point with band energies, 5 runs (11 atoms, spin-polarised, cell with vacuum): from 23 s (9 k-points, bands at 12 k-points) to 54 s (16 k-points, bands at 45 k-points) on 16 vCPUs (Intel Xeon), summing to 3.5 min.", "HSE06 single point with band energies (11 atoms, 9 k-points, bands at 3 k-points, spin-polarised, cell with vacuum): 56 s on 32 vCPUs (Intel Xeon).", "HSE06 single point with band energies (11 atoms, 18 k-points, bands at 3 k-points, spin-polarised): 2.0 min on 16 vCPUs (Intel Xeon).", "r²SCAN+U+rVV10+SOC single point with band energies (11 atoms, 9 k-points, bands at 12 k-points, cell with vacuum): 41 s on 16 vCPUs (Intel Xeon).", "Together these used 3.0 vCPU-hours."]}}